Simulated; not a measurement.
{"series": "Nb on Bi's site in different crystals", "what_changes": "the host, in order of its band gap", "about": "These values are gathered from the members' own records, and the series may have further members that aren't given here. A pair of members is compared in the methods that have both. The methods disagree on it if two put it in opposite orders, each by more than any stated margin, and it's otherwise too close to tell if one is within that margin. Signs are counted likewise. A percentage is null where the mean size is within the margin. Agreement between methods doesn't show that they're right.", "quantities": [{"quantity": "the donor level, at which it stops being positive, in eV below the conduction-band bottom", "methods_and_checks": ["Each member is one guest atom in a supercell at one k-point, corrected for the cell's size, and usually by a larger cell in r²SCAN, which in narrow gaps has four. With VASP its structures were searched for in PBEsol and relaxed in r²SCAN, with rVV10 where that is named. The hybrids HSE06 and DD-RSH-CAM, in our DFT code, start mainly from those and from each other's, and r²SCAN's levels are set against HSE06's band edges, so the three aren't independent. Spin–orbit coupling is left out. Where an element has several sites, members may be on different ones. A value that isn't settled is left out, and the members' own records have further doubts. On 104 measured levels r²SCAN was 14% of the gap off on average, which passed our mark. It missed on 3d metals on a site and in Ge. On 105 measured levels HSE06 was 13% of the gap off on average, which passed our mark. It missed on 3d metals on a site, on interstitials and in Ge. On 98 measured levels DD-RSH-CAM was 16% of the gap off on average, which passed our mark. It missed on 3d metals on a site, on interstitials, in Ge, on single acceptors, on interstitial hydrogen and on 3d metals. The tests of the method as it's run here weren't blind: the calculation, and our rules for which values count, were refined after results on those cases had been seen, though nothing was fitted to them. In earlier blind tests against measurement, all three passed our mark on hydrogen and missed it on single donors, and r²SCAN passed it on 3d metals and missed it on single acceptors. A level in the gap is never negative, so the tally of signs says nothing here."], "members": [{"member": "BiSbTe3 (P2/m)", "r²SCAN+rVV10": 0.28, "HSE06": 0.36, "DD-RSH-CAM": 0.31}, {"member": "Bi2Te3 (R-3m)", "r²SCAN+rVV10": 0.36, "HSE06": 0.47, "DD-RSH-CAM": 0.44}], "agreement": {"margin": 0.05, "all methods": {"on_each_member's_sign": {"agree": 2, "disagree": 0}, "on_each_pair's_order": {"agree": 1, "disagree": 0}}, "HSE06 against r²SCAN+rVV10": {"on_each_member's_sign": {"agree": 2, "disagree": 0}, "on_each_pair's_order": {"agree": 1, "disagree": 0}, "mean_difference": 0.095, "mean_absolute_difference_as_percent_of_the_mean_size": 29.7, "mean_absolute_difference_in_changes_between_members_as_percent_of_their_mean_size": 37.5}, "DD-RSH-CAM against r²SCAN+rVV10": {"on_each_member's_sign": {"agree": 2, "disagree": 0}, "on_each_pair's_order": {"agree": 1, "disagree": 0}, "mean_difference": 0.055, "mean_absolute_difference_as_percent_of_the_mean_size": 17.2, "mean_absolute_difference_in_changes_between_members_as_percent_of_their_mean_size": 62.5}}}, {"quantity": "the acceptor level, at which it turns negative, in eV above the valence-band top", "methods_and_checks": ["Each member is one guest atom in a supercell at one k-point, corrected for the cell's size, and usually by a larger cell in r²SCAN, which in narrow gaps has four. With VASP its structures were searched for in PBEsol and relaxed in r²SCAN, with rVV10 where that is named. The hybrids HSE06 and DD-RSH-CAM, in our DFT code, start mainly from those and from each other's, and r²SCAN's levels are set against HSE06's band edges, so the three aren't independent. Spin–orbit coupling is left out. Where an element has several sites, members may be on different ones. A value that isn't settled is left out, and the members' own records have further doubts. On 104 measured levels r²SCAN was 14% of the gap off on average, which passed our mark. It missed on 3d metals on a site and in Ge. On 105 measured levels HSE06 was 13% of the gap off on average, which passed our mark. It missed on 3d metals on a site, on interstitials and in Ge. On 98 measured levels DD-RSH-CAM was 16% of the gap off on average, which passed our mark. It missed on 3d metals on a site, on interstitials, in Ge, on single acceptors, on interstitial hydrogen and on 3d metals. The tests of the method as it's run here weren't blind: the calculation, and our rules for which values count, were refined after results on those cases had been seen, though nothing was fitted to them. In earlier blind tests against measurement, all three passed our mark on hydrogen and missed it on single donors, and r²SCAN passed it on 3d metals and missed it on single acceptors. A level in the gap is never negative, so the tally of signs says nothing here."], "members": [{"member": "BiSbTe3 (P2/m)", "r²SCAN+rVV10": 0.51, "HSE06": 0.52, "DD-RSH-CAM": 0.39}, {"member": "Bi2Se3 (R-3m)", "note": "None is counted, though there may be one, in each method."}, {"member": "Bi2Te3 (R-3m)", "r²SCAN+rVV10": 0.79, "HSE06": 0.81, "DD-RSH-CAM": 0.66}, {"member": "SrBi2Ta2O9 (Cmc2_1)", "note": "None is counted, though there may be one, in r²SCAN and DD-RSH-CAM. It isn't settled in HSE06."}], "agreement": {"margin": 0.05, "all methods": {"on_each_member's_sign": {"agree": 2, "disagree": 0}, "on_each_pair's_order": {"agree": 1, "disagree": 0}}, "HSE06 against r²SCAN+rVV10": {"on_each_member's_sign": {"agree": 2, "disagree": 0}, "on_each_pair's_order": {"agree": 1, "disagree": 0}, "mean_difference": 0.015, "mean_absolute_difference_as_percent_of_the_mean_size": 2.3, "mean_absolute_difference_in_changes_between_members_as_percent_of_their_mean_size": 3.6}, "DD-RSH-CAM against r²SCAN+rVV10": {"on_each_member's_sign": {"agree": 2, "disagree": 0}, "on_each_pair's_order": {"agree": 1, "disagree": 0}, "mean_difference": -0.125, "mean_absolute_difference_as_percent_of_the_mean_size": 19.2, "mean_absolute_difference_in_changes_between_members_as_percent_of_their_mean_size": 3.6}}}, {"quantity": "formation energy from the elements at 0 K, with the Fermi level in mid-gap, in eV", "methods_and_checks": ["The guest comes from its element at 0 K, and any atom that it replaces returns to its own, so no compound limits their chemical potentials. The Fermi level is in the middle of HSE06's gap, and each method has its own lowest charge there. The elements have r²SCAN's structures and magnetic orders in each method, but for weak moments and moves worth under 0.05 eV, and any change that r²SCAN found in a larger supercell is added in each. Unless it's noted otherwise, the r²SCAN and rev-vdW-DF2 values are VASP's, shifted by our DFT code's difference from it on single points in r²SCAN. The HSE06 value comes from the same code and supercells as its levels, with no dispersion forces. The rev-vdW-DF2 value comes from single points in VASP on r²SCAN's structures and spins, at each charge within 0.5 eV of the lowest in r²SCAN. HSE06's and rev-vdW-DF2's formation energies haven't been checked against measurements."], "members": [{"member": "BiSbTe3 (P2/m)", "note": "The charge in mid-gap is +1 in r²SCAN+rVV10, 0 in HSE06, +2 in rev-vdW-DF2. HSE06's value rests on elemental Nb, and a hybrid is poorly suited to a metal with partly filled d bands.", "r²SCAN+rVV10": 0.15, "HSE06": -0.08, "rev-vdW-DF2": 0.48}, {"member": "Bi2Se3 (R-3m)", "note": "HSE06's value rests on elemental Nb, and a hybrid is poorly suited to a metal with partly filled d bands.", "r²SCAN+rVV10": -0.98, "HSE06": -1.24, "rev-vdW-DF2": -0.82}, {"member": "Bi2Te3 (R-3m)", "note": "The charge in mid-gap is +1 in r²SCAN+rVV10, 0 in HSE06, +2 in rev-vdW-DF2. HSE06's value rests on elemental Nb, and a hybrid is poorly suited to a metal with partly filled d bands.", "r²SCAN+rVV10": 0.26, "HSE06": 0.02, "rev-vdW-DF2": 0.6}, {"member": "SrBi2Ta2O9 (Cmc2_1)", "note": "HSE06's value rests on elemental Nb, and a hybrid is poorly suited to a metal with partly filled d bands.", "r²SCAN": -4.6, "HSE06": -4.97, "rev-vdW-DF2": -4.15}], "agreement": {"margin": 0.1, "all methods": {"on_each_member's_sign": {"agree": 2, "disagree": 0, "too_close_to_tell": 2}, "on_each_pair's_order": {"agree": 5, "disagree": 0, "too_close_to_tell": 1}}, "rev-vdW-DF2 against HSE06": {"on_each_member's_sign": {"agree": 2, "disagree": 0, "too_close_to_tell": 2}, "on_each_pair's_order": {"agree": 5, "disagree": 0, "too_close_to_tell": 1}, "mean_difference": 0.595, "mean_absolute_difference_as_percent_of_the_mean_size": 37.7, "mean_absolute_difference_in_changes_between_members_as_percent_of_their_mean_size": 7.6}, "r²SCAN+rVV10 against HSE06": {"on_each_member's_sign": {"agree": 1, "disagree": 0, "too_close_to_tell": 2}, "on_each_pair's_order": {"agree": 2, "disagree": 0, "too_close_to_tell": 1}, "mean_difference": 0.243, "mean_absolute_difference_as_percent_of_the_mean_size": 54.5, "mean_absolute_difference_in_changes_between_members_as_percent_of_their_mean_size": 2.4}}}]}